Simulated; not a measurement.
{"material": "amorphous Nb₀.₈Y₀.₂O₂.₃ on GaN", "family": "amorphous insulators on GaN and silicon carbide", "design": {"channel": "GaN", "host": "Nb", "guest": "Y", "share": 0.2, "nitrogen": 0}, "what": "one cell of amorphous Nb₀.₈Y₀.₂O₂.₃", "formula": "Nb24Y6O69", "method": "Quenched from the melt with the learned potential PET-MAD, which also gave the vibrations, and relaxed with its cell in r²SCAN (our DFT code). The gap with vibrations is from one snapshot, so its difference from the gap at rest is noisy. A gap is at Γ. It passes over one filled level for every 20 anions, and up to as many empty ones that are spread over fewer than ten atoms. Our DFT code is version 0.2.0, and VASP is version 6.6.1, in our patched build r10. PET-MAD gives forces in two ways, as the gradient of its energy and by a quicker direct prediction, which needn't agree with it. This cell was quenched with the gradient, and the glasses in the method's own check against measurements with the direct forces. The optical permittivity is from r²SCAN in VASP.", "check_against_measurements": {"summary": "Barriers for holes were compared with 18 photoemission values from three groups, mostly of simple oxides on GaN. A change of insulator within one group's values was 0.63 eV off, against 1.03 eV for predicting no change, but among the metal oxides alone it was hardly better than predicting no change. Barriers for electrons failed the same check (1.6 eV off, no better than no change), and oxynitrides, the interface's own dipole and the other properties are unchecked.", "properties": {"barrier for holes": {"bar": "missed, with an error in a change of 0.63 eV, where 0.5 was allowed and predicting no change gives 1.03", "least_change_taken_as_resolved": "0.65 eV"}}, "failed": {"barrier for electrons": "an error in a change of 1.63 eV, against a bar of 0.50 and 1.60 for predicting no change"}}, "known_limit": "Against 12 measured cases on GaN and SiC, ten of this method's conduction edges were within about 0.8 eV, as often high as low. MgO's was about 3 eV too low, and that of an oxide of Al and Ti 1.5 eV too high. So a change in the barrier for electrons between insulators was no better than predicting none.", "caveats": ["By our own rule, a cell is partly crystallised if its cations' strongest Bragg peak is over half a perfect crystal's. Glassy ones have 0.15 to 0.4 of it, and some lie between.", "The hybrid's gaps of these glasses can miss those of real films by about 2 eV either way. Silica's is 9.9 eV against a measured 8.9 (Afanas'ev and Stesmans, 2000), and MgO's barriers on GaN are 2.3 eV for holes and 0.1 for electrons, against a measured 1.2 and 2.8 (Supardan and colleagues, 2019)."], "quench_ps": 13.8, "partly_crystallised": false, "density_g_cm3": 4.173, "optical_permittivity_zz": 4.176, "gap_ev": {"r2scan": 3.459, "hse06": 4.483, "dielectric_dependent_pbe0": 5.151, "dielectric_dependent_pbe0_with_vibrations": 4.986}, "cations": {"Nb": {"anions_around": 5.417, "median_bond_angstrom": 1.939}, "Y": {"anions_around": 6.833, "median_bond_angstrom": 2.288}}, "largest_force_left_ev_angstrom": 0.036, "structure_from_learned_potential": {"lattice_angstrom": [[11.569, 0.0, 0.0], [0.0, 11.569, 0.0], [0.0, 0.0, 11.569]], "sites_fractional": [["O", 0.1205, 0.0672, 0.8447], ["Nb", 0.6574, 0.7115, 0.8704], ["Nb", 0.5351, 0.8925, 0.6763], ["O", 0.8054, 0.744, 0.4924], ["O", 0.1391, 0.9628, 0.0556], ["O", 0.4493, 0.9309, 0.5509], ["O", 0.6206, 0.5395, 0.9675], ["Nb", 0.3567, 0.9325, 0.4016], ["O", 0.5001, 0.9659, 0.0703], ["O", 0.2821, 0.1452, 0.7036], ["Nb", 0.2826, 0.2181, 0.5581], ["O", 0.3754, 0.1501, 0.1886], ["O", 0.999, 0.7618, 0.8974], ["O", 0.0419, 0.3962, 0.33], ["O", 0.7949, 0.6444, 0.7926], ["Nb", 0.3465, 0.7349, 0.8359], ["O", 0.8915, 0.204, 0.8991], ["O", 0.0392, 0.4953, 0.8519], ["Nb", 0.0727, 0.9162, 0.9131], ["O", 0.4866, 0.6948, 0.9242], ["O", 0.6047, 0.5053, 0.1971], ["Nb", 0.9355, 0.6615, 0.4717], ["O", 0.7916, 0.2267, 0.1085], ["O", 0.8567, 0.4345, 0.2073], ["Y", 0.2435, 0.7036, 0.5357], ["O", 0.2345, 0.5422, 0.4316], ["O", 0.7823, 0.6958, 0.0024], ["O", 0.8443, 0.4485, 0.9417], ["Nb", 0.9027, 0.6354, 0.9176], ["O", 0.4215, 0.3015, 0.5665], ["Nb", 0.9946, 0.5211, 0.2038], ["O", 0.1735, 0.3578, 0.6443], ["O", 0.9659, 0.6418, 0.3112], ["O", 0.3669, 0.3789, 0.2764], ["O", 0.6015, 0.3214, 0.7801], ["O", 0.5967, 0.7439, 0.7177], ["O", 0.3046, 0.5691, 0.8428], ["Nb", 0.9728, 0.347, 0.932], ["O", 0.2225, 0.8146, 0.8919], ["O", 0.1005, 0.2801, 0.8401], ["O", 0.0552, 0.7546, 0.5259], ["Y", 0.7167, 0.3999, 0.0813], ["Nb", 0.1802, 0.4681, 0.7665], ["O", 0.4128, 0.1243, 0.9001], ["O", 0.9244, 0.9735, 0.9525], ["Nb", 0.531, 0.0124, 0.9196], ["Nb", 0.2152, 0.0765, 0.1592], ["O", 0.6803, 0.9157, 0.5836], ["Nb", 0.5571, 0.3716, 0.6292], ["O", 0.1906, 0.2966, 0.4401], ["O", 0.0783, 0.1114, 0.5928], ["Nb", 0.2159, 0.4282, 0.3297], ["O", 0.3231, 0.1024, 0.4616], ["O", 0.3986, 0.5254, 0.0643], ["Y", 0.9423, 0.2466, 0.2345], ["O", 0.0223, 0.3445, 0.0802], ["O", 0.9251, 0.2819, 0.6817], ["O", 0.6994, 0.8511, 0.3219], ["O", 0.5289, 0.3168, 0.0646], ["O", 0.1648, 0.5863, 0.6686], ["Y", 0.7236, 0.1673, 0.7695], ["Nb", 0.7664, 0.9184, 0.4537], ["O", 0.6582, 0.2005, 0.5893], ["Y", 0.0121, 0.3495, 0.523], ["O", 0.6688, 0.1013, 0.9423], ["Nb", 0.2618, 0.1894, 0.8661], ["O", 0.358, 0.7485, 0.6791], ["Nb", 0.5279, 0.5999, 0.0983], ["Nb", 0.9985, 0.1505, 0.7395], ["O", 0.2265, 0.1763, 0.0228], ["Nb", 0.0654, 0.9396, 0.5712], ["Nb", 0.8247, 0.0706, 0.0532], ["Nb", 0.703, 0.236, 0.4397], ["O", 0.7303, 0.0732, 0.4052], ["O", 0.1234, 0.1671, 0.2413], ["O", 0.5876, 0.0317, 0.7479], ["O", 0.9307, 0.0684, 0.1666], ["Nb", 0.4695, 0.275, 0.2062], ["O", 0.8758, 0.0578, 0.7216], ["O", 0.9385, 0.5201, 0.5395], ["Y", 0.4621, 0.4501, 0.8838], ["O", 0.4406, 0.896, 0.8233], ["O", 0.0586, 0.8986, 0.7202], ["O", 0.9838, 0.5936, 0.065], ["O", 0.5946, 0.2488, 0.3092], ["Nb", 0.5902, 0.8994, 0.2032], ["O", 0.2121, 0.907, 0.5151], ["O", 0.4942, 0.4991, 0.6947], ["O", 0.4959, 0.9696, 0.3127], ["O", 0.6539, 0.8624, 0.9081], ["O", 0.1647, 0.5111, 0.1992], ["O", 0.3084, 0.3452, 0.8427], ["O", 0.5348, 0.7533, 0.1667], ["O", 0.6522, 0.3967, 0.4998], ["O", 0.2611, 0.9616, 0.2696], ["O", 0.9292, 0.9459, 0.4758], ["O", 0.7201, 0.9715, 0.1289], ["O", 0.8592, 0.2681, 0.4163], ["O", 0.3561, 0.7769, 0.399]]}, "structure_after_r2scan": {"lattice_angstrom": [[11.489, -0.025, 0.04], [-0.025, 11.425, -0.08], [0.04, -0.08, 11.724]], "sites_fractional": [["O", 0.1222, 0.0725, 0.8463], ["Nb", 0.6595, 0.7087, 0.8773], ["Nb", 0.5312, 0.8866, 0.6746], ["O", 0.7985, 0.7381, 0.4854], ["O", 0.1413, 0.9635, 0.0509], ["O", 0.4465, 0.9264, 0.5496], ["O", 0.6213, 0.5399, 0.975], ["Nb", 0.3538, 0.933, 0.4007], ["O", 0.4967, 0.9687, 0.071], ["O", 0.2841, 0.1454, 0.7044], ["Nb", 0.2817, 0.218, 0.5619], ["O", 0.3774, 0.1534, 0.1882], ["O", 0.0028, 0.7601, 0.8943], ["O", 0.0434, 0.3948, 0.3289], ["O", 0.7967, 0.6387, 0.7958], ["Nb", 0.3493, 0.7341, 0.833], ["O", 0.8957, 0.2011, 0.8959], ["O", 0.0375, 0.4973, 0.8579], ["Nb", 0.0751, 0.917, 0.9106], ["O", 0.4859, 0.6872, 0.9227], ["O", 0.5922, 0.5042, 0.1991], ["Nb", 0.9325, 0.658, 0.4721], ["O", 0.7989, 0.2323, 0.1001], ["O", 0.8581, 0.4374, 0.2111], ["Y", 0.2403, 0.7041, 0.5398], ["O", 0.2293, 0.5421, 0.437], ["O", 0.7841, 0.6985, 0.9991], ["O", 0.8439, 0.4484, 0.9456], ["Nb", 0.9071, 0.6318, 0.9152], ["O", 0.4224, 0.3029, 0.5688], ["Nb", 0.9985, 0.5252, 0.2031], ["O", 0.1747, 0.3544, 0.6445], ["O", 0.9727, 0.6442, 0.3154], ["O", 0.3687, 0.3838, 0.2763], ["O", 0.6008, 0.3209, 0.7797], ["O", 0.6025, 0.7447, 0.725], ["O", 0.3058, 0.5665, 0.8391], ["Nb", 0.973, 0.3466, 0.9371], ["O", 0.2234, 0.8127, 0.8878], ["O", 0.1018, 0.2878, 0.84], ["O", 0.0486, 0.7525, 0.5367], ["Y", 0.7176, 0.4056, 0.0878], ["Nb", 0.1797, 0.4647, 0.7694], ["O", 0.4126, 0.1211, 0.8992], ["O", 0.925, 0.9726, 0.948], ["Nb", 0.5328, 0.0083, 0.922], ["Nb", 0.2183, 0.0781, 0.1582], ["O", 0.6748, 0.9109, 0.5796], ["Nb", 0.5606, 0.372, 0.6288], ["O", 0.1933, 0.2961, 0.4406], ["O", 0.0799, 0.1147, 0.5916], ["Nb", 0.2164, 0.4279, 0.3321], ["O", 0.3225, 0.0999, 0.4653], ["O", 0.3918, 0.5218, 0.0598], ["Y", 0.9435, 0.2486, 0.2327], ["O", 0.0266, 0.3496, 0.082], ["O", 0.9268, 0.2843, 0.6828], ["O", 0.7003, 0.8494, 0.3142], ["O", 0.5335, 0.315, 0.0644], ["O", 0.1629, 0.5832, 0.6729], ["Y", 0.7205, 0.1646, 0.7649], ["Nb", 0.7614, 0.9134, 0.4505], ["O", 0.6589, 0.2036, 0.5884], ["Y", 0.013, 0.3453, 0.521], ["O", 0.6708, 0.1, 0.9386], ["Nb", 0.2636, 0.1876, 0.8676], ["O", 0.3649, 0.7477, 0.677], ["Nb", 0.519, 0.5994, 0.0996], ["Nb", 0.9991, 0.1523, 0.7386], ["O", 0.2276, 0.1792, 0.0232], ["Nb", 0.0603, 0.9392, 0.5725], ["Nb", 0.8262, 0.0725, 0.049], ["Nb", 0.7026, 0.2367, 0.4379], ["O", 0.7251, 0.0709, 0.4074], ["O", 0.1254, 0.1696, 0.2398], ["O", 0.586, 0.0265, 0.7479], ["O", 0.9327, 0.0679, 0.1604], ["Nb", 0.4735, 0.2799, 0.2051], ["O", 0.8767, 0.0567, 0.7159], ["O", 0.933, 0.5146, 0.5359], ["Y", 0.4668, 0.4495, 0.8812], ["O", 0.4402, 0.8919, 0.8262], ["O", 0.0611, 0.9051, 0.722], ["O", 0.9803, 0.5997, 0.0689], ["O", 0.6013, 0.2515, 0.3036], ["Nb", 0.5887, 0.903, 0.2024], ["O", 0.2057, 0.9084, 0.5124], ["O", 0.5012, 0.5019, 0.6969], ["O", 0.4957, 0.9713, 0.3144], ["O", 0.6495, 0.8617, 0.9175], ["O", 0.1675, 0.5136, 0.2033], ["O", 0.3107, 0.3449, 0.8418], ["O", 0.5275, 0.7563, 0.1654], ["O", 0.6523, 0.3976, 0.4968], ["O", 0.2612, 0.9632, 0.2679], ["O", 0.924, 0.9446, 0.4774], ["O", 0.7164, 0.9823, 0.1306], ["O", 0.8603, 0.2651, 0.4145], ["O", 0.3487, 0.7754, 0.3988]]}, "run_times": ["r²SCAN and HSE06 on the channel's crystal in our DFT code (4 atoms): 11 s on 16 vCPUs (Intel Xeon).", "melt and quench of the insulator on the channel with PET-MAD, 10 runs (276 atoms): 580 to 2,749 s each on 16 vCPUs (AMD EPYC, Intel Xeon).", "r²SCAN relaxation of the stack in our DFT code, 10 runs (366 atoms): 575 to 932 s each on 16 vCPUs (Intel Xeon).", "melt, quench and vibrations of the glass with PET-MAD, on its energy's gradient, 6 runs (99 atoms): 3,350 to 3,581 s each on 4 vCPUs (AMD EPYC).", "r²SCAN relaxation of the glass in our DFT code, 6 runs (99 atoms): 157 to 786 s each on 16 vCPUs (AMD EPYC, Intel Xeon).", "levels of the glass in our DFT code, once with HSE06 and twice with dielectric-dependent PBE0, 6 runs (99 atoms): 423 to 667 s each on 16 vCPUs (Intel Xeon)."]}